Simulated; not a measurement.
{"material": "amorphous SiO₂/largely crystalline HfO₂ with an oxide layer of 50% Ac and 50% Zr", "family": "dipole layers between amorphous silica and largely crystalline hafnia", "design": {"dopant": "Zr", "codopant": "Ac", "share": 50}, "added_cations_1e14_per_cm2": {"Ac": 3.63, "Zr": 3.63}, "method": "Learned potentials made this structure. NEP89 quenched the two films, and PET-MAD relaxed them, and then, with every mass set to 25 u, melted the middle of the stack at 5000 K, held it at 3200 K for 4.5 ps, cooled it to 1400 K in 9 ps and then to 100 K, and relaxed it. r²SCAN at 500 eV (PAW, Γ point, dipole correction) then relaxed it for up to 12 steps, towards 0.12 eV/Å. Atoms tagged 0 stayed where the potentials put them, and those tagged 2 moved as one body. The undoped stacks' and crystalline oxides' values were calculated beforehand in the DFT code, with the same PAW files. A threshold shift is the vacuum step of a blank, which is the same stack with a layer of HfO₂, less this stack's.", "check_against_measurements": "This method missed its check: for six elements, differences between mean shifts were 0.32 V off, where 0.25 was allowed and predicting no change gives 0.44. That supports a large change's direction, and not its size. The other quantities are unchecked. No measured shift was compared for Ac. No measured shift was compared for Zr.", "limits": "There is no silicon channel, gate metal or fixed charge, and the layer was put at the interface by hand. The potentials have no explicit long-range electrostatics. PET-MAD's energies favour large dipoles more than r²SCAN's do, so it probably exaggerates differences between layers. The slab's free faces can set its gap. The melt's height is fixed by an assumed volume for each oxide, which the added thickness mostly repeats.", "note": "This is one small glass. Its step scatters from glass to glass by 0.6 to 1.2 V, depending on the layer, so only the mean of many is a prediction. A state's shares are as the DFT code divides it among the atoms, and another division would give other shares.", "zero_of_the_shifts": "The blank only adds HfO₂ to HfO₂, which should shift nothing, yet its vacuum step lies 0.26 ± 0.05 V from that of the stack with no layer, for an unknown cause. So the zero of these shifts is unsure by about that much, and those from the blank were mostly more negative than the measured ones.", "threshold_shift_of_all_cells_V": {"mean": -0.488, "standard_error": 0.071, "cells": 126, "mean_from_the_stack_with_no_layer": -0.225}, "r2SCAN": {"vacuum_step_hafnia_less_silica_eV": -1.153, "slab_gap_eV": 4.342, "highest_filled_state_shares": {"O": 0.96, "Si": 0.02, "Hf": 0.01, "Ac": 0.01, "Zr": 0.01}, "lowest_empty_state_shares": {"O": 0.4, "Si": 0.0, "Hf": 0.57, "Ac": 0.0, "Zr": 0.03}, "threshold_shift_V": -0.753, "largest_force_left_eV_per_angstrom": 0.119, "dopants": {"Ac": {"effective_coordination_number": 5.99, "oxygen_bond_angstrom": 2.569, "share_of_its_oxygens_on_Si": 0.45, "share_of_its_oxygens_on_Hf": 0.55}, "Zr": {"effective_coordination_number": 5.94, "oxygen_bond_angstrom": 2.108, "share_of_its_oxygens_on_Si": 0.41, "share_of_its_oxygens_on_Hf": 0.55}}, "Si_O_Si_bridges": 40, "oxygens_on_one_Si": 16, "O_O_bonds": 0}, "structure_from_the_learned_potentials": {"cell_angstrom": [10.5, 10.5, 30.0], "elements": "O O O O O Si O Si O O O O Si O Si O Si O Si O O O O Si O Si Si Si O Si O O O Si O Si Si O Si Si O O Si O O Si O Si O O O O O O O Si Si O O O O Si O O O O O O Si O O Si O Hf O O O O Hf Hf O O Hf O O Hf O O Hf O Hf O O O O O Hf O Hf O O O O O O O Hf O O O Hf Hf Hf O O Hf O Hf Hf O O O Hf Hf Hf O O O O O O Hf Hf Hf O O Hf O O O O O O Hf Ac O O O Zr Ac O Zr O Zr O Ac O O O O O Zr O Ac O O", "tags": "0001011101010110011000000001011011100000001011011100110001011111101111011222212112112211212122221211222212212112211212122211112221121112111112121111111111111111111111", "positions_angstrom": [[1.98, 3.914, 8.154], [7.871, 2.614, 8.272], [5.545, 5.747, 6.776], [6.986, 9.181, 10.31], [4.013, 0.08, 6.196], [4.481, 1.196, 11.176], [4.096, 5.405, 10.886], [10.336, 4.846, 11.791], [9.98, 6.447, 5.394], [7.178, 3.238, 13.231], [4.756, 4.007, 8.544], [4.054, 2.71, 10.707], [0.583, 4.335, 8.884], [7.714, 0.206, 12.332], [5.504, 9.827, 16.045], [0.914, 9.46, 9.134], [7.845, 2.907, 6.657], [8.659, 5.06, 12.003], [1.99, 0.203, 9.746], [8.814, 4.104, 6.136], [8.344, 1.584, 5.822], [6.611, 7.559, 8.453], [1.002, 4.284, 5.74], [5.262, 9.753, 6.812], [1.362, 9.98, 6.62], [8.335, 0.04, 6.344], [10.143, 5.045, 6.235], [0.799, 1.785, 12.077], [5.351, 8.254, 6.189], [1.831, 6.887, 16.003], [0.267, 6.053, 12.747], [2.798, 0.661, 8.448], [0.184, 3.294, 12.195], [7.326, 0.184, 10.765], [5.944, 0.995, 10.462], [9.176, 7.733, 6.033], [5.084, 4.227, 6.974], [10.095, 8.07, 7.33], [2.203, 3.553, 6.566], [0.196, 9.522, 7.685], [6.27, 3.27, 6.406], [4.989, 9.603, 8.399], [9.004, 0.0, 13.306], [9.394, 0.018, 7.599], [8.596, 0.686, 9.874], [4.789, 4.084, 10.197], [2.123, 1.965, 6.261], [4.503, 6.831, 11.627], [2.091, 1.763, 12.993], [5.732, 6.825, 12.729], [6.756, 10.362, 6.683], [8.835, 9.25, 5.415], [4.75, 7.838, 10.372], [0.643, 7.279, 15.004], [10.26, 2.956, 9.056], [2.582, 0.539, 6.848], [6.294, 7.138, 6.906], [3.277, 0.038, 10.79], [7.734, 7.048, 6.225], [9.242, 8.899, 13.523], [8.416, 2.865, 10.885], [7.535, 3.846, 11.787], [1.777, 9.932, 14.697], [3.354, 7.433, 12.596], [1.098, 1.304, 10.527], [10.331, 5.324, 7.837], [6.288, 4.214, 10.835], [0.528, 5.077, 10.324], [8.857, 2.247, 9.478], [8.846, 0.935, 14.59], [3.7, 4.014, 6.158], [5.795, 8.576, 9.407], [8.91, 5.792, 17.106], [1.794, 7.316, 23.078], [5.292, 0.633, 24.606], [0.044, 0.946, 22.779], [5.291, 3.44, 24.544], [8.604, 3.469, 16.049], [8.795, 2.066, 23.073], [5.446, 0.929, 18.988], [3.037, 4.931, 19.212], [1.792, 0.633, 24.601], [10.381, 3.559, 20.485], [3.278, 6.541, 15.3], [5.295, 8.693, 24.552], [5.295, 7.317, 23.082], [6.656, 6.0, 15.091], [7.026, 7.428, 19.029], [3.545, 9.981, 24.177], [8.852, 10.086, 20.775], [0.046, 9.983, 24.175], [7.135, 4.92, 18.837], [3.543, 0.947, 22.786], [8.794, 5.88, 24.603], [5.289, 5.879, 24.605], [7.048, 8.725, 22.6], [6.957, 4.892, 16.737], [0.044, 6.199, 22.783], [8.73, 0.943, 19.28], [5.133, 5.585, 17.37], [1.792, 5.879, 24.599], [3.543, 6.2, 22.783], [1.79, 3.44, 24.538], [7.043, 6.201, 22.79], [3.855, 2.242, 18.709], [3.537, 3.469, 22.588], [0.041, 4.729, 24.168], [5.156, 10.043, 20.402], [0.043, 8.72, 22.597], [5.323, 2.214, 20.899], [10.28, 3.983, 17.208], [3.54, 4.73, 24.169], [5.292, 2.065, 23.076], [8.777, 7.59, 20.916], [3.425, 1.548, 15.805], [7.045, 9.983, 24.181], [7.182, 10.212, 18.855], [1.792, 2.065, 23.07], [7.077, 8.878, 20.461], [1.797, 8.691, 24.547], [8.792, 3.441, 24.542], [0.039, 3.471, 22.585], [7.018, 3.606, 20.45], [5.325, 6.238, 19.253], [0.111, 9.053, 20.344], [1.211, 2.758, 16.785], [7.042, 3.474, 22.59], [7.044, 0.95, 22.792], [8.795, 8.692, 24.555], [8.777, 2.252, 20.95], [1.733, 2.689, 20.844], [7.042, 4.73, 24.174], [3.612, 3.4, 20.402], [3.555, 8.8, 20.542], [5.276, 4.73, 20.588], [8.798, 0.634, 24.603], [7.339, 2.226, 14.957], [2.017, 9.887, 19.9], [7.021, 2.228, 18.922], [1.769, 7.485, 20.876], [10.305, 10.403, 18.658], [3.552, 8.723, 22.596], [9.782, 2.714, 18.705], [8.795, 7.319, 23.083], [1.864, 0.12, 17.248], [5.366, 7.558, 20.991], [6.323, 0.624, 15.584], [3.71, 7.5, 19.035], [3.305, 0.641, 14.138], [3.492, 3.752, 16.68], [4.415, 9.39, 14.837], [1.796, 6.603, 18.869], [5.96, 3.313, 16.061], [5.046, 7.317, 14.615], [1.426, 5.516, 16.857], [1.256, 8.415, 12.949], [4.728, 1.015, 12.739], [6.274, 8.391, 15.944], [0.249, 5.043, 19.117], [10.441, 7.619, 18.96], [8.748, 4.821, 20.727], [8.807, 6.29, 19.254], [10.352, 0.506, 12.51], [8.837, 6.699, 14.31], [1.977, 7.965, 17.211], [4.723, 10.217, 17.457]]}, "structure_after_r2SCAN": {"cell_angstrom": [10.5, 10.5, 30.0], "elements": "O O O O O Si O Si O O O O Si O Si O Si O Si O O O O Si O Si Si Si O Si O O O Si O Si Si O Si Si O O Si O O Si O Si O O O O O O O Si Si O O O O Si O O O O O O Si O O Si O Hf O O O O Hf Hf O O Hf O O Hf O O Hf O Hf O O O O O Hf O Hf O O O O O O O Hf O O O Hf Hf Hf O O Hf O Hf Hf O O O Hf Hf Hf O O O O O O Hf Hf Hf O O Hf O O O O O O Hf Ac O O O Zr Ac O Zr O Zr O Ac O O O O O Zr O Ac O O", "tags": "0001011101010110011000000001011011100000001011011100110001011111101111011222212112112211212122221211222212212112211212122211112221121112111112121111111111111111111111", "positions_angstrom": [[1.98, 3.914, 8.154], [7.871, 2.614, 8.272], [5.545, 5.747, 6.776], [6.91, 9.174, 10.357], [4.013, 0.08, 6.196], [4.469, 1.183, 11.174], [3.987, 5.348, 10.781], [10.248, 4.748, 11.794], [9.98, 6.447, 5.394], [7.046, 3.113, 13.101], [4.756, 4.007, 8.544], [4.004, 2.677, 10.692], [0.583, 4.335, 8.884], [7.644, 0.273, 12.317], [5.36, 9.43, 15.819], [0.914, 9.46, 9.134], [7.845, 2.907, 6.657], [8.576, 4.997, 11.959], [1.99, 0.194, 9.746], [8.814, 4.104, 6.136], [8.344, 1.584, 5.822], [6.611, 7.559, 8.453], [1.002, 4.284, 5.74], [5.262, 9.753, 6.812], [1.362, 9.98, 6.62], [8.335, 0.04, 6.344], [10.143, 5.045, 6.235], [0.764, 1.719, 12.069], [5.351, 8.254, 6.189], [1.514, 6.6, 15.806], [0.186, 5.893, 12.795], [2.798, 0.661, 8.448], [0.11, 3.205, 12.181], [7.28, 0.195, 10.745], [5.911, 1.011, 10.414], [9.176, 7.733, 6.033], [5.084, 4.227, 6.974], [10.095, 8.07, 7.33], [2.203, 3.553, 6.566], [0.196, 9.522, 7.685], [6.27, 3.27, 6.406], [4.989, 9.603, 8.399], [8.957, -0.085, 13.24], [9.394, 0.018, 7.599], [8.567, 0.651, 9.847], [4.739, 4.038, 10.172], [2.123, 1.965, 6.261], [4.445, 6.751, 11.505], [2.071, 1.706, 12.962], [5.699, 6.684, 12.553], [6.756, 10.362, 6.683], [8.835, 9.25, 5.415], [4.665, 7.794, 10.278], [0.324, 7.201, 14.928], [10.26, 2.956, 9.056], [2.582, 0.539, 6.848], [6.294, 7.138, 6.906], [3.266, 0.014, 10.799], [7.734, 7.048, 6.225], [9.121, 8.809, 13.312], [8.371, 2.825, 10.844], [7.459, 3.795, 11.724], [1.653, 9.725, 14.487], [3.32, 7.277, 12.539], [1.079, 1.283, 10.504], [10.331, 5.324, 7.837], [6.238, 4.212, 10.766], [0.483, 5.041, 10.34], [8.862, 2.218, 9.462], [8.749, 0.73, 14.594], [3.7, 4.014, 6.158], [5.767, 8.559, 9.403], [8.578, 5.444, 16.844], [1.465, 6.872, 22.8], [4.963, 0.189, 24.328], [-0.285, 0.502, 22.501], [4.962, 2.996, 24.265], [8.258, 3.094, 15.872], [8.466, 1.622, 22.795], [5.134, 0.494, 18.711], [2.688, 4.457, 18.914], [1.463, 0.189, 24.323], [10.052, 3.113, 20.194], [2.942, 6.258, 15.071], [4.966, 8.249, 24.274], [4.966, 6.873, 22.804], [6.317, 5.618, 14.859], [6.703, 7.001, 18.754], [3.216, 9.537, 23.899], [8.522, 9.65, 20.517], [-0.283, 9.539, 23.897], [6.814, 4.486, 18.578], [3.214, 0.503, 22.507], [8.465, 5.436, 24.325], [4.96, 5.435, 24.327], [6.719, 8.281, 22.322], [6.648, 4.496, 16.464], [-0.285, 5.755, 22.505], [8.416, 0.496, 19.003], [4.822, 5.208, 17.108], [1.463, 5.435, 24.321], [3.214, 5.756, 22.505], [1.461, 2.996, 24.26], [6.714, 5.757, 22.512], [3.526, 1.781, 18.436], [3.208, 3.025, 22.31], [-0.288, 4.285, 23.89], [4.83, 9.596, 20.119], [-0.286, 8.276, 22.319], [5.003, 1.761, 20.629], [9.959, 3.58, 16.934], [3.211, 4.286, 23.891], [4.964, 1.621, 22.798], [8.43, 7.143, 20.656], [3.251, 1.171, 15.685], [6.716, 9.539, 23.903], [6.873, 9.772, 18.597], [1.464, 1.621, 22.792], [6.752, 8.44, 20.184], [1.468, 8.247, 24.269], [8.463, 2.997, 24.264], [-0.29, 3.027, 22.307], [6.691, 3.162, 20.17], [5.015, 5.805, 19.001], [-0.213, 8.628, 20.071], [0.889, 2.389, 16.486], [6.713, 3.03, 22.312], [6.715, 0.506, 22.514], [8.466, 8.248, 24.277], [8.46, 1.804, 20.672], [1.402, 2.247, 20.582], [6.713, 4.286, 23.896], [3.276, 2.932, 20.094], [3.228, 8.367, 20.273], [4.94, 4.264, 20.298], [8.47, 0.19, 24.324], [7.065, 1.886, 14.696], [1.688, 9.468, 19.707], [6.698, 1.796, 18.645], [1.447, 7.04, 20.62], [9.983, 9.944, 18.416], [3.223, 8.279, 22.318], [9.481, 2.267, 18.419], [8.466, 6.875, 22.805], [1.546, -0.182, 16.979], [5.058, 7.113, 20.731], [6.18, 0.236, 15.413], [3.391, 7.025, 18.823], [3.223, 0.377, 13.984], [3.164, 3.462, 16.377], [4.275, 9.055, 14.6], [1.471, 6.168, 18.62], [5.647, 2.933, 15.752], [4.777, 6.983, 14.386], [1.07, 5.183, 16.573], [1.06, 8.171, 12.786], [4.749, 0.99, 12.732], [6.17, 8.019, 15.648], [-0.08, 4.603, 18.846], [10.111, 7.171, 18.72], [8.426, 4.369, 20.46], [8.484, 5.852, 18.995], [10.289, 0.468, 12.464], [8.479, 6.683, 14.306], [1.714, 7.589, 17.078], [4.514, 9.733, 17.203]]}, "run_times": ["melt and quench of 2 cells with the learned potential PET-MAD, 64 runs (166 atoms): 3,029 to 5,940 s each on 4 vCPUs (AMD EPYC, Intel Xeon).", "r²SCAN relaxation, 128 runs (166 atoms): 300 to 3,095 s each on 16 vCPUs (AMD EPYC, Intel Xeon).", "HSE06 single point, 4 runs (166 atoms): 790 to 1,558 s each on 16 vCPUs (AMD EPYC, Intel Xeon)."]}